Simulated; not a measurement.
{"formula": "Y8PtZn2", "space_group": "C2/m", "property": "magnetic ground state among collinear orders", "method": {"name": "r²SCAN", "program": "dft", "known_error": "On metals with no moment on V to Ni or in an f shell in our tests, it told rightly whether a magnet has a net moment or is an antiferromagnet in 4 of 7, gave moments to 7 of 18 that have no magnetic order, and made weak magnets' moments several times too large. Its competing phases and elements may have used any of our builds. Put on one zero, their energies agreed within 0.13 meV per atom in nine of ten, but about one magnetic run in fifty ended in another state."}, "notes": ["The moments are spins alone, and a site's is that within a sphere whose radius is about 0.4 of its atom's shortest bond.", "A label such as Y1 counts that element's sites, in the structure's order.", "The values with spin–orbit coupling rest on a further run, with no atom moved and the spins started along c. All the others leave it out.", "The polarisation is averaged over about 0.1 eV."], "caution": "Some of these results are doubtful; see the notes after them.", "values": {"magnetic_order": "ferromagnetic", "kind_of_order_is_decided_in_this_method": true, "net_moment_μB_per_formula_unit": 0.55, "magnetisation_T": 0.021, "site_moments_μB": {"Y1": 0.09, "Y4": 0.04}, "spin_polarisation_at_fermi_level_percent": 6, "with_spin_orbit": {"net_spin_moment_μB_per_formula_unit": 0.83}, "without_it_on_the_same_k_points": {"net_spin_moment_μB_per_formula_unit": 0.83}, "list_of_orders": [{"order": "parallel spins", "energy_meV_per_magnetic_atom": 0}, {"order": "no moments", "energy_meV_per_magnetic_atom": 6.2}]}, "structure": {"cell": {"a": 17.752, "b": 5.105, "c": 6.731, "beta": 103.07}, "sites": [["Y", "4i", 0.0885, 0, 0.4393], ["Y", "4i", 0.1605, 0, 0.9694], ["Y", "4i", 0.2958, 0, 0.6708], ["Y", "4i", 0.4704, 0, 0.2177], ["Pt", "2a", 0, 0, 0], ["Zn", "4i", 0.309, 0, 0.2601]], "relaxed_in": "r²SCAN", "starting_structure": "a calculated one from the Alexandria database"}, "ground_state": {"method": "r²SCAN", "program": "dft", "energy_above_hull_meV_per_atom": 67}, "notes_on_the_results": {"notes": ["By their coarse meshes of k-points, the list's energies can be several meV off.", "DFT often gives a metal weak moments that the real one lacks, so this one's may not be real.", "This is the lowest state found from seven collinear starts. The list's distances and energies, per magnetic atom, are from rougher runs with fewer k-points, on the structure relaxed from parallel spins. With the full k-points, and relaxed only where that promised a gain, the best other state lies 6.1 meV per magnetic atom higher. The atoms that count as magnetic here are 1/4 of the Y.", "Its states at the Fermi level have no value with spin–orbit coupling, since the ground state and the further runs with it and without it don't all have the same net moment, which may or may not be the coupling's doing."]}}